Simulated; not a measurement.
{"formula": "NaLiAlTi(PO4)3", "space_group": "C2", "property": "Bader charges", "method": {"name": "r²SCAN, with Bader's analysis of the density", "program": "our DFT code", "known_error": "In our tests on over 100 crystals, our DFT code's and VASP's mean charges of an element differed by 0.01 e in the median, and by about 0.3 e at most, in perchlorates, where our DFT code's match a calculation with all the electrons."}, "notes": ["Sites are numbered by element in the order of the structure's list, and are given only where an element's atoms differ by 0.05 e or more.", "A Bader charge is not an oxidation state: in a salt it's usually smaller, and in an alloy it also counts how the atoms share the space.", "Our own script averages the atoms' charges, and gives any maximum of the density on a bond between two like atoms of a non-metal or metalloid to those atoms.", "The remaining notes are on the crystal's structure and ground state.", "In a wide-gap oxide of Ti, V, Nb, Ta, Mo or W, the gap in r²SCAN is typically 0 to 15% below the measured edge of absorption, by our tests."], "structure": {"cell": {"a": 14.51, "b": 8.448, "c": 8.712, "beta": 124.03}, "sites": [["Na", "4c", 0.26, -0.0221, 0.2615], ["Li", "4c", 0.2054, 0.3086, 0.0797], ["Al", "4c", 0.1046, 0.0333, 0.8068], ["Ti", "4c", 0.1109, 0.5382, 0.3191], ["P", "2a", 0, 0.2497, 0], ["P", "2b", 0, 0.3064, 0.5], ["P", "4c", 0.1432, 0.8881, 0.5116], ["P", "4c", 0.1462, 0.6862, 0.0045], ["O", "4c", 0.0351, 0.9571, 0.3569], ["O", "4c", 0.0384, 0.6067, 0.8511], ["O", "4c", 0.0667, 0.4145, 0.453], ["O", "4c", 0.0673, 0.1518, 0.9493], ["O", "4c", 0.086, 0.212, 0.6689], ["O", "4c", 0.0896, 0.3553, 0.1589], ["O", "4c", 0.1462, 0.7065, 0.4917], ["O", "4c", 0.1464, 0.8642, 0.9766], ["O", "4c", 0.1625, 0.6615, 0.1927], ["O", "4c", 0.1678, 0.9138, 0.7055], ["O", "4c", 0.2382, 0.9608, 0.5044], ["O", "4c", 0.2421, 0.6116, 0.0006]], "relaxed_in": "r²SCAN", "starting_structure": "a calculated one from the Alexandria database"}, "values": {"mean_charges_e": {"Na": 0.91, "Li": 0.92, "Al": 2.63, "Ti": 2.47, "P": 3.91, "O": -1.56}, "charges_of_unlike_sites_e": {"O1": -1.62, "O2": -1.47, "O3": -1.48, "O4": -1.64, "O5": -1.62, "O6": -1.51, "O7": -1.46, "O8": -1.63, "O9": -1.47, "O10": -1.64, "O11": -1.48, "O12": -1.63}, "mean_basin_volumes_Å3": {"Na": 9.3, "Li": 3.6, "Al": 3.2, "Ti": 6.7, "P": 2.7, "O": 15.6}}, "ground_state": {"method": "r²SCAN", "program": "our DFT code", "energy_above_hull_meV_per_atom": 14, "magnetic_order": "none"}, "run_times": {"this_property": ["Our DFT code, r²SCAN single point with Bader charges (38 atoms, 96 k-points): 47 s on 16 vCPUs (Intel Xeon)."]}}